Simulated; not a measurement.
{"formula": "Sr3IrC4", "space_group": "C2/m", "property": "optical response and colour of a metal", "method": {"name": "r²SCAN", "program": "dft", "known_error": "In our tests on 21 metals, its reflectance near 633 nm missed the measured one by 4 percentage points in the median, but by 19 to 28 in copper, TiN and AuAl₂, and in an earlier test by 38 in VN."}, "notes": ["The spectrum is that of independent particles, without local fields or spin–orbit coupling. The free electrons' damping isn't calculated, but taken as 0.1 eV. The transitions between bands are smeared by 0.1 eV, and their lifetimes, which would smooth peaks and dips, are left out.", "The lowest plasmon is taken as the first energy at which ε₁ rises through zero with an ε₂ under 2, or under 5 if that zero is sharp. The strongest peak of energy loss can lie far higher."], "structure": {"cell": {"a": 16.376, "b": 3.908, "c": 4.826, "beta": 102.02}, "sites": [["Sr", "2a", 0, 0, 0], ["Sr", "4i", 0.1694, 0, 0.7047], ["Ir", "2d", 0, 0.5, 0.5], ["C", "4i", 0.3391, 0, 0.7979], ["C", "4i", 0.4018, 0, 0.6731]], "relaxed_in": "r²SCAN", "starting_structure": "a calculated one from the Alexandria database"}, "values": {"unscreened_plasma_energy_of_free_electrons_eV": 2.36, "least_unscreened_plasma_energy_over_polarisations_eV": 1.6, "polarisation_of_plasmon_and_onset": "in the direction in which the crystal conducts best", "lowest_plasmon_eV": 1.12, "interband_onset_eV": null, "width_of_clear_window_above_plasmon_eV": 0.0, "reflectance_percent": {"450 nm": 34, "550 nm": 34, "633 nm": 33, "650 nm": 33}, "permittivity_at_633_nm": {"ε1": 10, "ε2": 7.9}, "interband_ε2": {"0.5 eV": 8.6, "0.75 eV": 8.7, "1 eV": 2.0, "1.25 eV": 1.8, "1.5 eV": 3.1, "2 eV": 8.0, "3 eV": 7.5, "5 eV": 3.3}, "colour_CIELAB": {"L*": 64, "a*": -1, "b*": -1, "C*": 1}, "sunlight_absorbed_by_an_opaque_piece_percent": 68, "daylight_through_a_10_nm_film_percent": 48, "width_of_hyperbolic_range_eV": 0.02, "absorption_of_a_small_sphere_in_water_um2_per_um3": {"400 to 700 nm": 13, "700 to 1350 nm": 6.3}, "mean_interband_ε2_from_800_to_2500_nm": 4.6}, "ground_state": {"method": "r²SCAN", "program": "dft", "energy_above_hull_meV_per_atom": 0, "magnetic_order": "none"}, "notes_on_the_results": {"notes": ["A reflectance is a flat surface's at normal incidence, and the colour is that of its mirror reflection in daylight. They and ε are means over polarisations. The film is free-standing, and the sunlight is AM1.5G. The sphere is far smaller than the wavelength, and a value for a range is a mean over photon energy.", "The crystal is so anisotropic that the film is calculated from the whole tensor of ε, and not from its mean. The film's value is the daylight that passes through flat grains which are much wider than the wavelength, averaged over all their orientations, for unpolarised light that falls face on. A single crystal 10 nm thick would pass 38 to 60%, depending on its orientation. A film whose grains are far smaller than its thickness would pass 43%, by Bruggeman's effective medium. We haven't tested either model of the grains against a measured film, and grains of a size between them can give a value outside both.", "The free electrons' plasma energy is 2.36 eV (2.8 along b, 2.5 at 24° from c and 1.6 at 36° from a). The plasmon is given for light polarised in the direction in which the crystal conducts best. With the transitions between bands, the lowest plasmon lies at 1.12 eV, where that polarisation's ε₁ rises through zero and ε₂, with the free electrons' part, is 2.5. With such a loss a zero counts only if its width is under a fifth of its energy, and this one's width is 0.22 eV, which depends on the assumed damping.", "Up to 8 eV, the mean ε₂ of the transitions between bands has local peaks of 9.9 at 0.6 eV, 14 at 2.5 eV and 4.3 at 5.9 eV. For light polarised in the direction in which the crystal conducts best, the ε₂ of the transitions between bands is already over 1 at 0.3 eV, the lowest energy that is looked at, so no onset is given. It is over 1 at the plasmon, so no clear window, in which it would stay under 1, opens there.", "At 633 nm, by axis, ε is 1.8 + 5.8i along b, 7.8 + 3.8i at 41° from c and 21 + 14i at 29° from a. Depending on the polarisation, the reflectance runs from 26 to 46%, a contrast of 21 points by the unrounded values.", "Between 0.5 and 5 eV, a small sphere of it in water absorbs with its most prominent peak at 4.22 eV, where its cross-section for each volume is 70 μm² per μm³ and ε is −2.6 + 2.6i for the polarisation that absorbs most. The sphere's plasmon needs ε₁ near −3.5 and a small ε₂.", "From 2.59 eV to 4.63 eV, ε₁ is negative for one polarisation and positive for another, and that is the widest of several such stretches. But to count as hyperbolic it has to be larger in size than ε₂ in both, and no such range is 0.05 eV wide. Within that stretch it comes nearest at 4.23 eV, where ε is −2.6 + 2.6i at 21° from a and 3.3 + 3.2i at 33° from c."]}, "run_times": {"this_property": ["r²SCAN single point with independent-particle optics (8 atoms, 405 k-points, 98 bands, k·p interpolation between the k-points): 82 s on 4 vCPUs (AMD EPYC)."]}}